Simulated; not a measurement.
{"formula": "Cs4Cd2PbGe", "space_group": "Amm2", "property": "relaxed structure and formation energy", "method": {"name": "r²SCAN", "program": "dft", "known_error": "On alloys and other crystals with few anions or none in our tests, it missed measured formation enthalpies by 0.05 eV per atom and volumes by 1.5% on average. Its competing phases and elements may have used any of our builds. Put on one zero, their energies agreed within 0.13 meV per atom in nine of ten, but about one magnetic run in fifty ended in another state."}, "notes": ["A learned potential took the relaxation's first steps, and DFT finished it. No distortion of lower symmetry was looked for, except any that an order of spins or orbitals brings, so the crystal may be unstable against one.", "The values with spin–orbit coupling rest on a further run, with no atom moved. All the others leave it out.", "The hull is built from a list of measured and predicted phases of these elements, in the same method. Most of those were relaxed by a learned potential and then loosely by DFT, which in a few left the potential's cell as it was.", "Without spin–orbit coupling, which lowers free atoms of Tl, Pb, Bi and Po, the cohesive energy is too high.", "A label such as Cs1 counts that element's sites, in the structure's order.", "The formation energy is relative to bcc Cs, hcp Cd, fcc Pb and diamond Ge.", "Our list of phases has no other structure of this formula, so none was compared.", "Without spin–orbit coupling, the gap in r²SCAN of a compound of Pb, Bi or Po can be far wider than the real one, as it is in PbTe and Bi₂Te₃."], "caution": "Some of these results are doubtful; see the notes after them.", "values": {"formation_energy_eV_per_atom": -0.245, "energy_above_hull_meV_per_atom": 1, "cohesive_energy_eV_per_atom": 1.69, "band_gap_eV": 0.42, "gap_is_direct": true, "least_direct_gap_eV": 0.42, "density_g_per_cm3": 4.79, "volume_Å3_per_atom": 44.88, "magnetic_order": "none", "formation_energy_with_spin_orbit_eV_per_atom": -0.251, "band_gap_with_spin_orbit_eV": 0.4, "least_direct_gap_with_spin_orbit_eV": 0.4, "dimensions_of_bonding": 3, "is_polar": true, "nearest_neighbours_Å": {"Cd–Ge": 2.6, "Cd–Pb": 2.84, "Cs–Cs": 3.93, "Cs–Ge": 3.94}, "neighbours": {"Cs1": "7 Cs at 3.93 to 4.77 Å, 4 Cd (2 at 3.95 and 2 at 4.64 Å), 2 Pb at 4.07 and 4.09 Å and 2 Ge at 4.09 Å", "Cs2": "2 Ge at 3.94 and 4.04 Å, 7 Cs at 4.08 to 4.70 Å, 4 Cd (2 at 4.14 and 2 at 4.40 Å) and 2 Pb at 4.18 Å", "Cd": "1 Ge at 2.60 Å, 1 Pb at 2.84 Å (Ge–Cd–Pb 178°), 1 Cd at 3.25 Å and 8 Cs at 3.95 to 4.64 Å [1 more Cd at 3.72 Å]", "Pb": "2 Cd at 2.84 Å (82° apart) and 8 Cs (2 at 4.07, 2 at 4.09 and 4 at 4.18 Å)", "Ge": "2 Cd at 2.60 Å (77° apart) and 8 Cs (2 at 3.94, 2 at 4.04 and 4 at 4.09 Å)"}, "lowest_mixture_of_other_formulas": [{"formula": "Cs2CdGe", "space_group": "Cmcm", "share_of_atoms": 0.5, "formation_energy_eV_per_atom": -0.206, "structure_is_by_analogy": true}, {"formula": "Cs2CdPb", "space_group": "Cmcm", "share_of_atoms": 0.5, "formation_energy_eV_per_atom": -0.286, "structure_is_by_analogy": true}], "energy_above_that_mixture_meV_per_atom": 1}, "structure": {"cell": {"a": 6.976, "b": 11.953, "c": 8.611}, "sites": [["Cs", "4d", 0, 0.1646, 0], ["Cs", "4e", 0.5, 0.1708, 0.2926], ["Cd", "4c", 0.2669, 0, 0.6656], ["Pb", "2a", 0, 0, 0.4166], ["Ge", "2b", 0.5, 0, 0.9014]], "relaxed_in": "r²SCAN", "before_relaxation": {"source": "a calculated one from the Open Quantum Materials Database", "space_group": "Amm2", "cell": {"a": 7.13, "b": 11.955, "c": 8.725}, "sites": [["Cs", "4d", 0, 0.1671, 0], ["Cs", "4e", 0.5, 0.1725, 0.2967], ["Cd", "4c", 0.2652, 0, 0.6626], ["Pb", "2a", 0, 0, 0.4121], ["Ge", "2b", 0.5, 0, 0.8976]]}}, "notes_on_the_results": {"notes": ["With a gap as narrow as this crystal's, r²SCAN can put the wrong valley lowest, as it does in Ge.", "The relaxed crystal is itself among the listed phases, one from OQMD.", "No moments survive from a start with parallel spins.", "The band gap is direct, at Γ.", "Spin–orbit coupling changes the gap by at most a third, and on average narrows the direct gaps by under a third of the least one, so the bands are taken not to be inverted by it."]}, "run_times": {"relaxation_and_ground_state": ["The learned potential PET-MAD, first guess at the structure, which DFT may not use (8 atoms): 14 s on 4 vCPUs (AMD EPYC).", "r²SCAN single point, 3 runs (8 atoms): from 15 s (36 k-points) to 37 s (36 k-points, spin-polarised) on 4 vCPUs (Intel Xeon), summing to 83 s.", "r²SCAN relaxation (8 atoms, 75 k-points, 6 steps): 45 s on 4 vCPUs (Intel Xeon).", "r²SCAN relaxation (8 atoms, 128 k-points, 2 steps): 13 s on 16 vCPUs (Intel Xeon).", "r²SCAN single point with band energies (8 atoms, 72 k-points, bands at 84 k-points): 20 s on 16 vCPUs (Intel Xeon).", "r²SCAN single point with band energies (8 atoms, 72 k-points, bands at 4 k-points): 16 s on 4 vCPUs (Intel Xeon).", "r²SCAN+SOC single point with band energies, 2 runs (8 atoms, 36 k-points): 11 s (bands at 11 k-points) and 16 s (with a search for the band edges over many further k-points) on 16 vCPUs.", "Together these used 27 vCPU-minutes."]}}